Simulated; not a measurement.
{"formula": "CaEu4F10", "space_group": "Immm", "property": "magnetocrystalline anisotropy and orbital moments", "method": {"name": "r²SCAN with spin–orbit coupling, by second variation with a local stand-in for r²SCAN's exchange–correlation kernel in the spins' response", "program": "dft", "known_error": "On insulators of Gd and Eu in our tests, the results that passed our checks missed the measured anisotropy by up to 0.4 meV for each such atom."}, "notes": ["These values belong to the calculated collinear order, which may well not be the real one, and another order would have others.", "The finest k-mesh has 800 points, with 134 empty bands and a smearing of 0.05 eV.", "An element's sites are numbered as they come in the structure.", "The remaining notes are on the crystal's structure and ground state.", "r²SCAN can make the volume of a compound of divalent Eu 5% too small.", "r²SCAN puts europium's filled 4f states too high, so the real gap may be much wider than r²SCAN's.", "r²SCAN can choose the wrong magnetic order, or give one to a crystal that really has none."], "caution": "Some of these results are doubtful; see the notes after them.", "structure": {"cell": {"a": 4.057, "b": 5.744, "c": 20.247}, "sites": [["Ca", "2a", 0, 0, 0], ["Eu", "4i", 0, 0, 0.1982], ["Eu", "4i", 0, 0, 0.403], ["F", "4h", 0, 0.2665, 0.5], ["F", "8l", 0, 0.2432, 0.0947], ["F", "8l", 0, 0.2476, 0.3009]], "relaxed_in": "r²SCAN", "starting_structure": "a calculated one, made by putting other elements into a structure from the Materials Project or the Crystallography Open Database and relaxing it with the learned potential PET-OMat"}, "values": {"anisotropy_constant_MJ_per_m3": null}, "ground_state": {"method": "r²SCAN", "program": "dft", "energy_above_hull_meV_per_atom": 9, "magnetic_order": "ferromagnetic", "kind_of_order_is_decided_in_this_method": false}, "notes_on_the_results": {"notes": ["None of the figures below is given as a value, since it is an oxide, a chalcogenide or a halide of Eu with under 0.5 eV of gap in r²SCAN, which is often false, as semilocal functionals put Eu's filled f levels too high, and then spoils the anisotropy.", "Spin–orbit coupling is added to the collinear state by second variation. In r²SCAN the spin moments within atomic spheres are Eu1 6.77, Eu2 6.77 μB. The net spin moment gives μ₀M = 1.38 T. Without spin–orbit coupling, and on a rough k-mesh, the gap is about 0.2 eV.", "The easiest direction comes out as a. Spins along c cost 0.044 meV per magnetic atom more, and along b, the hardest, 0.050. The barrier between the first two is K = 0.120 MJ/m³, to within about 0.006 from the k-points and their smearing.", "Orbital moments within atomic spheres, in second variation, with the spins along a and then along c, and positive where parallel to the atom's spin: Eu1 −0.014 and −0.015; Eu2 −0.024 and −0.022 μB.", "Nor is the anisotropy settled, since in the self-consistent runs with spin–orbit coupling it has next to no gap.", "The remaining notes are on the crystal's structure and ground state.", "The magnetic order is undecided, since the lowest states are too close to rank with confidence.", "The gap depends on the order: in r²SCAN and on the same k-points, another state, with opposed spins and no net moment, has a gap that is 0.14 eV wider."]}, "run_times": {"this_property": ["r²SCAN single point with force-theorem magnetic anisotropy, 2 runs (15 atoms, 100 k-points, spin-polarised): 32 s and 2.2 min (800-point k-mesh for the non-self-consistent bands) on 16 vCPUs.", "pymatgen, Ewald sums of magnetic dipoles: 1 s on 4 vCPUs (AMD EPYC).", "r²SCAN+SOC single point (15 atoms, 800 k-points): 11 min on 16 vCPUs (AMD EPYC).", "Together these used 3.6 vCPU-hours."]}}